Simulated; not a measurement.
{"formula": "AgPuCl4", "space_group": "C2/m", "property": "one free layer's structure and bands, and the energy to peel it off the crystal", "method": {"name": "r²SCAN+rVV10, with HSE06 for the gap that is marked so", "program": "dft", "known_error": "Layers with moments or a Hubbard U are all but untested against measurement, and in our tests of r²SCAN+rVV10 on others its exfoliation energies lay within the wide scatter of measurements for three crystals and 35% under the one measurement for a fourth, the gaps of 11 monolayers were on average a fifth narrower than tunnelling spectra give on a substrate (which itself narrows them), and the ionisation energies of three dichalcogenides were within 0.15 eV of the usual values on a substrate, so that with the narrow gaps their affinities came out 0.4 to 0.6 eV too large, while wide-gap BN's ionisation energy was 1.5 eV too small. Those tests were all without HSE06."}, "notes": ["The gap is called direct or indirect in the zone of the layer's magnetic cell.", "Here k is in the reciprocal vectors of the layer's cell.", "The f electrons may fill other orbitals in each run in HSE06 or with spin–orbit coupling, which isn't checked, so those gaps are less sure.", "The layer's other figures leave out spin–orbit coupling.", "The free layer keeps the order of spins that it has within the crystal, and no other was tried.", "The shortest contact between the crystal's layers is Cl–Cl.", "The layer was relaxed with about 14 Å of vacuum between its images, keeping its symmetry, and wasn't tested for distortions or unstable vibrations. Its cell is converged to about 0.3% by its stress, with any steps made between relaxations in fixed cells.", "The space group and the ground state are the bulk crystal's, as are the sizes of the errors in the later notes, though their warnings about the method hold for the layer too.", "The remaining notes are on the crystal's structure and ground state.", "A partly filled 5f shell has several states in r²SCAN, and a calculation can end in one that is up to 0.1 eV per atom above the lowest, with another gap and another ranking of the magnetic orders.", "r²SCAN puts the filled 5f levels of plutonium too high and the empty ones too low, so the real gap may be much wider than r²SCAN's, as it was by 1.5 to 2 eV in our tests of three dioxides.", "With spin–orbit coupling a gap in r²SCAN+rVV10 is usually too narrow, so it needn't be nearer the real one than the gap without.", "r²SCAN+rVV10 can choose the wrong magnetic order, or give one to a crystal that really has none."], "caution": "Some of these results are doubtful; see the notes after them.", "structure": {"free_layer": {"layer_group_in_its_standard_setting": "p2/m11", "cell": {"a": 7.826, "b": 7.826, "gamma": 116.02}, "columns": ["element", "x", "y", "height_Å", "moment_within_its_sphere_μB"], "atoms": [["Ag", 0.0, 0.0, 0.0, 0.0], ["Ag", 0.5, 0.5, 0.0, 0.0], ["Pu", 0.0, 0.5, 0.0, -4.69], ["Pu", 0.5, 0.0, 0.0, 4.69], ["Cl", 0.1804, 0.8196, -1.565, 0.0], ["Cl", 0.6804, 0.3196, -1.565, 0.0], ["Cl", 0.1706, 0.3294, -1.431, 0.02], ["Cl", 0.6706, 0.8294, -1.431, -0.02], ["Cl", 0.3294, 0.1706, 1.431, -0.02], ["Cl", 0.8294, 0.6706, 1.431, 0.02], ["Cl", 0.3196, 0.6804, 1.565, 0.0], ["Cl", 0.8196, 0.1804, 1.565, 0.0]], "relaxed_in": "r²SCAN+rVV10"}, "bulk_crystal": {"cell": {"a": 11.796, "b": 4.189, "c": 6.644, "beta": 100.2}, "sites": [["Ag", "2a", 0, 0, 0], ["Pu", "2d", 0, 0.5, 0.5], ["Cl", "4i", 0.1312, 0, 0.3988], ["Cl", "4i", 0.3773, 0, 0.1203]], "relaxed_in": "r²SCAN+rVV10", "starting_structure": "a calculated one from the Alexandria database"}}, "values": {"exfoliation_energy_meV_per_Å2": 11.7, "exfoliation_energy_meV_per_atom": 54, "exfoliation_energy_from_a_better_stacking_meV_per_Å2": 12.7, "layer_band_gap_eV": 1.11, "layer_gap_is_direct": null, "layer_least_direct_gap_eV": 1.12, "layer_least_direct_gap_at": "k = (0.5, −0.5)", "layer_band_gap_hse06_eV": 3.32, "layer_band_gap_with_spin_orbit_eV": 0.94, "layer_ionisation_energy_eV": 6.13, "layer_electron_affinity_eV": 5.02, "layer_magnetic_order": "antiferromagnetic", "layer_thickness_between_outermost_nuclei_Å": 3.13, "layer_strain_when_freed_percent": {"least": -1.0, "greatest": -0.1}, "layer_spacing_in_the_crystal_Å": 5.8, "shortest_contact_between_layers_Å": 3.56}, "ground_state": {"method": "r²SCAN+rVV10", "program": "dft", "energy_above_hull_meV_per_atom": 86, "magnetic_order": "antiferromagnetic"}, "notes_on_the_results": {"notes": ["By an estimate from runs of rigid layers, the crystal would gain 1.0 meV/Å² by sliding its layers to another stacking.", "The layer's gap comes out indirect, with its valence top at k = (0.5, −0.5) and its conduction bottom at Γ, but by under 0.1 eV, too little for the method to settle.", "In HSE06, by the DFT code, at the same positions and without spin–orbit coupling, the layer's gap is 3.32 eV. The crystal's gap in HSE06 is 3.24 eV.", "In the DFT code's r²SCAN+rVV10, the layer's gap is 0.94 eV with spin–orbit coupling and 1.11 eV without. The run with the coupling was started with the spins along the layer's normal.", "The cell given is the layer's magnetic one, with 2 times the area of its chemical cell.", "The layer keeps about the crystal's gap, which suggests that its f electrons fill the same orbitals. If they don't, the exfoliation energy may be far off.", "The remaining notes are on the crystal's structure and ground state.", "The ground state's moments on plutonium are the spins alone, without the orbital moments that spin–orbit coupling brings. The real moments on plutonium, and their order, may be quite different, or they may vanish."]}, "run_times": {"this_property": ["r²SCAN+rVV10 single point, 10 runs (12 atoms, spin-polarised): from 29 s (45 k-points) to 68 s (9 k-points, cell with vacuum) on 16 vCPUs (Intel Xeon), summing to 6.6 min.", "r²SCAN+rVV10 single point (12 atoms, 9 k-points, spin-polarised, cell with vacuum): 2.1 min on 4 vCPUs (Intel Xeon).", "r²SCAN+rVV10 relaxation in a fixed cell, 4 runs (12 atoms, 9 k-points, spin-polarised, cell with vacuum): from 56 s (3 steps) to 89 s (4 steps) on 16 vCPUs (Intel Xeon), summing to 4.8 min.", "r²SCAN+rVV10 single point with band energies, 5 runs (12 atoms, 9 k-points, spin-polarised, cell with vacuum): from 48 s (bands at 20 k-points) to 82 s (bands at 51 k-points) on 16 vCPUs (Intel Xeon), summing to 5.2 min.", "HSE06 single point with band energies, 2 runs (12 atoms, 9 k-points, bands at 3 k-points, spin-polarised, cell with vacuum): 5.4 to 7.8 min each on 32 vCPUs (Intel Xeon).", "HSE06 single point with band energies, 3 runs (12 atoms, 36 k-points, spin-polarised): from 7.7 min (bands at 1 k-point) to 12 min (bands at 4 k-points) on 16 vCPUs (Intel Xeon), summing to 29 min.", "PBEsol+U single point, 4 runs (12 atoms, spin-polarised): from 13 s (8 k-points) to 63 s (4 k-points, cell with vacuum) on 4 vCPUs (Intel Xeon), summing to 2.1 min.", "PBEsol+U search for the lowest filling of the orbitals, 2 runs (12 atoms, spin-polarised, light settings): 39 s (8 k-points) and 71 s (4 k-points, cell with vacuum) on 4 vCPUs (Intel Xeon).", "r²SCAN+rVV10+SOC single point with band energies, 2 runs (12 atoms, 9 k-points, cell with vacuum): 2.9 min (bands at 10 k-points) and 4.9 min (with a search for the band edges over many further k-points) on 16 vCPUs (Intel Xeon).", "Together these used 22 vCPU-hours."]}}